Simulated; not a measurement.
{"formula": "C12H9MnO3S", "space_group": "P2_1/m", "property": "orbital make-up of the electronic states", "method": {"name": "r²SCAN+rVV10, with Löwdin's projections of the states", "program": "our DFT code", "known_error": "In our tests on 61 crystals, our DFT code and VASP agreed within 0.05 eV on a centre and 1 point on a share nine times in ten, but another choice of orbitals often changes a share by 10 to 60% of itself, and typically moves a centre by 0.1 eV, or by 0.3 for an early metal's d and 0.7 for a metal's p."}, "notes": ["Our DFT code projects the states on free atoms' orbitals, made orthogonal by Löwdin's method, and our own script averages over energy, so counts and shares are approximate.", "A shell's centre is the mean energy of the middle 80% of its filled states, over all its element's atoms, and its marks are the means around their 10% and 90% points. Its count includes its share of the bonds, so a formally empty shell has one too.", "Energies are from the valence-band top, and states are counted down to −12 eV. A shell may have gaps between its marks, so its centre is a mean and needn't be a level. Weight in a distant band can pull a mark far out, and the centre too.", "The shares of the highest filled and the lowest empty state are means over any states that are degenerate with them. Those within 0.3 eV can differ, since a flatter band nearby can outweigh that state.", "The rest of the states lies in shells that aren't named, such as most elements' outer s, or in no orbital, as between the atoms. Most metals' empty p shells aren't projected on, so their neighbours' counts and shares take in part of that weight."], "caution": "Some of these results are doubtful; see the notes after them.", "values": {"filled_shells": {"Mn 3d": {"electrons_per_atom": 5.9, "centre_eV": -2.18, "lower_mark_eV": -6.5, "upper_mark_eV": -0.9}, "H 1s": {"electrons_per_atom": 0.7, "centre_eV": -6.21, "lower_mark_eV": -10.3, "upper_mark_eV": -3.9}, "C 2p": {"electrons_per_atom": 2.7, "centre_eV": -5.69, "lower_mark_eV": -9.2, "upper_mark_eV": -2.0}, "O 2p": {"electrons_per_atom": 4.4, "centre_eV": -6.72, "lower_mark_eV": -9.4, "upper_mark_eV": -3.6}, "S 3p": {"electrons_per_atom": 3.7, "centre_eV": -4.32, "lower_mark_eV": -8.5, "upper_mark_eV": -2.0}}, "shares_within_0.3_eV_of_the_valence_band_top_percent": {"C 2p": 78, "Mn 3d": 10, "H 1s": 8, "O 2p": 1, "the rest": 3}, "shares_within_0.3_eV_of_the_conduction_band_bottom_percent": {"C 2p": 42, "Mn 3d": 25, "S 3p": 13, "O 2p": 5, "H 1s": 3, "the rest": 11}, "shares_of_the_highest_filled_state_percent": {"C 2p": 80, "Mn 3d": 9, "H 1s": 7, "O 2p": 1, "the rest": 4}, "shares_of_the_lowest_empty_state_percent": {"C 2p": 40, "Mn 3d": 24, "S 3p": 14, "O 2p": 5, "H 1s": 5, "the rest": 12}}, "structure": {"cell": {"a": 6.287, "b": 9.016, "c": 9.808, "beta": 96.66}, "sites": [["Mn", "2e", 0.0292, 0.25, 0.3818], ["H", "2e", 0.3655, 0.25, 0.5983], ["H", "4f", 0.1194, 0.6025, 0.1162], ["H", "4f", 0.2771, 0.5655, 0.982], ["H", "4f", 0.3232, 0.0075, 0.439], ["H", "4f", 0.4, 0.6114, 0.148], ["C", "2e", 0.3402, 0.25, 0.4875], ["C", "2e", 0.9187, 0.25, 0.5381], ["C", "4f", 0.138, 0.6004, 0.6828], ["C", "4f", 0.2675, 0.5507, 0.0914], ["C", "4f", 0.276, 0.1083, 0.1313], ["C", "4f", 0.2961, 0.1695, 0.2625], ["C", "4f", 0.3133, 0.1207, 0.4036], ["O", "2e", 0.8462, 0.25, 0.6414], ["O", "4f", 0.2392, 0.4995, 0.7241], ["S", "2e", 0.2618, 0.25, 0.0153]], "relaxed_in": "r²SCAN+rVV10", "starting_structure": "a measured one from the Crystallography Open Database"}, "ground_state": {"method": "r²SCAN+rVV10", "program": "our DFT code", "energy_above_hull_meV_per_atom": 289, "magnetic_order": "none"}, "notes_on_the_results": {"notes": ["What a shell has below the lowest energy that is counted, as in the 2s bands of N, O and F, is left out, so its count can be short. That limit may run through a band here, so the marks and centres of H 1s may depend on it.", "The remaining notes are on the crystal's structure and ground state.", "In our tests on crystals of molecules, so narrow a gap in r²SCAN+rVV10 was typically 25 to 40% narrower than HSE06's."]}, "run_times": {"this_property": ["Our DFT code, r²SCAN+rVV10 single point with density of states (52 atoms, 36 k-points, 324-point k-mesh for the density of states): 88 s on 16 vCPUs (AMD EPYC)."]}}